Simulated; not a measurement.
{"formula": "CdZr2TeO8", "space_group": "Cmmm", "property": "relaxed structure and formation energy", "method": {"name": "r²SCAN", "program": "dft", "known_error": "On oxides and halides in our tests, it missed measured formation enthalpies by 0.07 eV per atom and volumes by 1% on average. Its competing phases and elements may have used any of our builds. Put on one zero, their energies agreed within 0.13 meV per atom in nine of ten, but about one magnetic run in fifty ended in another state."}, "notes": ["A learned potential took the relaxation's first steps, and DFT finished it. No distortion of lower symmetry was looked for, except any that an order of spins or orbitals brings, so the crystal may be unstable against one.", "The values with spin–orbit coupling rest on a further run, with no atom moved. All the others leave it out.", "The hull is built from a list of measured and predicted phases of these elements, in the same method. Most of those were relaxed by a learned potential and then loosely by DFT, which in a few left the potential's cell as it was.", "In our tests the cohesive energies of 22 transition metals missed by 0.4 eV per atom on average, and a compound carries its elements' errors in proportion.", "A label such as O1 counts that element's sites, in the structure's order.", "Our list of phases has no other structure of this formula, so none was compared.", "The gap in r²SCAN is typically 20 to 30% too narrow, by our tests."], "structure": {"cell": {"a": 6.771, "b": 6.816, "c": 6.59}, "sites": [["Cd", "2a", 0, 0, 0], ["Zr", "4l", 0, 0.5, 0.2441], ["Te", "2d", 0, 0, 0.5], ["O", "4i", 0, 0.3172, 0], ["O", "4j", 0, 0.2868, 0.5], ["O", "8o", 0.1952, 0, 0.2891]], "relaxed_in": "r²SCAN", "before_relaxation": {"source": "a calculated one from the Alexandria database", "space_group": "Cmmm", "cell": {"a": 6.865, "b": 6.916, "c": 6.66}, "sites": [["Cd", "2a", 0, 0, 0], ["Zr", "4l", 0, 0.5, 0.2446], ["Te", "2d", 0, 0, 0.5], ["O", "4i", 0, 0.3176, 0], ["O", "4j", 0, 0.287, 0.5], ["O", "8o", 0.1952, 0, 0.2884]]}}, "values": {"formation_energy_eV_per_atom": -2.434, "energy_above_hull_meV_per_atom": 32, "cohesive_energy_eV_per_atom": 5.55, "band_gap_eV": 2.79, "gap_is_direct": false, "least_direct_gap_eV": 2.89, "density_g_per_cm3": 6.01, "volume_Å3_per_atom": 12.67, "magnetic_order": "none", "formation_energy_with_spin_orbit_eV_per_atom": -2.428, "band_gap_with_spin_orbit_eV": 2.79, "least_direct_gap_with_spin_orbit_eV": 2.9, "dimensions_of_bonding": 3, "is_polar": false, "nearest_neighbours_Å": {"Te–O": 1.92, "Zr–O": 2.03, "Cd–O": 2.16}, "neighbours": {"Cd": "6 O (2 at 2.16 and 4 at 2.32 Å) [CdO₆ octahedron, angles 69 to 111°]", "Zr": "6 O (2 at 2.03, 2 at 2.09 and 2 at 2.23 Å) [ZrO₆ octahedron, angles 76 to 101°]", "Te": "6 O (4 at 1.92 and 2 at 1.96 Å) [TeO₆ octahedron]", "O1": "2 Zr at 2.03 Å and 1 Cd at 2.16 Å", "O2": "1 Te at 1.96 Å and 2 Zr at 2.23 Å", "O3": "1 Te at 1.92 Å, 1 Zr at 2.09 Å and 1 Cd at 2.32 Å"}, "shortest_distances_of_other_pairs_Å": {"Zr–Zr": 3.22, "Cd–Zr": 3.75}, "lowest_mixture_of_other_formulas": [{"formula": "ZrO2", "space_group": "P2_1/c", "share_of_atoms": 0.5, "formation_energy_eV_per_atom": -3.742, "structure_is_from": "the Materials Project"}, {"formula": "CdTeO4", "space_group": "Pbcn", "share_of_atoms": 0.5, "formation_energy_eV_per_atom": -1.19, "structure_is_by_analogy": true}], "energy_above_that_mixture_meV_per_atom": 32}, "notes_on_the_results": {"notes": ["Through its 6 O, Cd shares edges with 2 Te, and corners with 8 Zr. Through its 6 O, Zr shares edges with 2 Zr, and corners with 4 Cd and 4 Te. Through its 6 O, Te shares edges with 2 Cd, and corners with 8 Zr.", "The formation energy is relative to hcp Cd, ω-Zr (lower in r²SCAN than its usual form), trigonal Te and O₂ molecules.", "No moments survive from a start with parallel spins.", "The band gap is indirect, from a point near k = (0, 0.5, 0.5) to the zone-boundary point k = (0, 1, 0). The least direct gap lies at Γ. Here k is in the reciprocal axes of the conventional cell."]}, "run_times": {"relaxation_and_ground_state": ["The learned potential PET-MAD, first guess at the structure, which DFT may not use (12 atoms): 13 s on 4 vCPUs (Intel Xeon).", "r²SCAN single point, 3 runs (12 atoms): from 5 s (36 k-points) to 13 s (256 k-points) on 4 vCPUs (Intel Xeon), summing to 28 s.", "r²SCAN relaxation (12 atoms, 72 k-points, 6 steps): 11 s on 4 vCPUs (Intel Xeon).", "r²SCAN single point with band energies, 2 runs (12 atoms, 72 k-points): 12 s (bands at 37 k-points) and 16 s (bands at 91 k-points) on 4 vCPUs (Intel Xeon).", "r²SCAN+SOC single point with band energies (12 atoms, 36 k-points, bands at 9 k-points): 11 s on 4 vCPUs (Intel Xeon).", "Together these used 6.1 vCPU-minutes."]}}